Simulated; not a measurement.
{"series": "Hf0.5Zr0.5O2 with 2n Gd on cation sites and n anion vacancies, in a cell of 32 formula units, as a (001) film at 0% strain", "what_changes": "the number n", "about": "These values are gathered from the members' own records, and the series may have further members that aren't given here. A pair of members is compared in the methods that have both. The methods disagree on it if two put it in opposite orders, each by more than any stated margin, and it's otherwise too close to tell if one is within that margin. Signs are counted likewise. A percentage is null where the mean size is within the margin. Agreement between methods doesn't show that they're right.", "quantities": [{"quantity": "the monoclinic (P2₁/c) phase's energy over that of the polar phase in the film's named orientation, in meV per formula unit"}, {"quantity": "the tetragonal (P4₂/nmc) phase's energy over that of the polar phase in the film's named orientation, in meV per formula unit"}, {"quantity": "the best-oriented polar phase's energy over that of the polar phase in the film's named orientation, in meV per formula unit"}, {"quantity": "the polar phase's gap, in eV", "methods_and_checks": ["DFT, from structures that the learned potential PET-MAD proposed. Each semilocal functional has its own relaxations, and any other method is a single point on those of r²SCAN+rVV10. A film is a bulk cell, strained from its own composition's stress-free polar phase. The gap counts a defect's level. The nearest checks against measurements follow. The HSE06 gap, against a film of Hf0.5Zr0.5O2: 6% too high on 1 value (mark 10%). This met our marks."], "agreement": {"margin": 0.03, "all methods": {"on_each_pair's_order": {"agree": 3, "disagree": 0}}, "r²SCAN against r²SCAN+rVV10": {"on_each_pair's_order": {"agree": 3, "disagree": 0}, "mean_difference": 0.0367, "mean_absolute_difference_as_percent_of_the_mean_size": 0.9}, "PBEsol against r²SCAN+rVV10": {"on_each_pair's_order": {"agree": 3, "disagree": 0}, "mean_difference": -0.46, "mean_absolute_difference_as_percent_of_the_mean_size": 11.0}, "LDA against r²SCAN+rVV10": {"on_each_pair's_order": {"agree": 3, "disagree": 0}, "mean_difference": -0.463, "mean_absolute_difference_as_percent_of_the_mean_size": 11.1}, "HSE06 against r²SCAN+rVV10": {"on_each_pair's_order": {"agree": 3, "disagree": 0}, "mean_difference": 1.12, "mean_absolute_difference_as_percent_of_the_mean_size": 26.9}}}, {"quantity": "the barrier to uniform reversal by the tetragonal structure, in meV per formula unit"}, {"quantity": "the barrier to uniform reversal across the cation planes, in meV per formula unit"}, {"quantity": "the barrier on the lowest free path found, in meV per formula unit"}, {"quantity": "the polarisation that reverses by the tetragonal structure, in μC/cm²", "methods_and_checks": ["DFT, from structures that the learned potential PET-MAD proposed. Each semilocal functional has its own relaxations, and any other method is a single point on those of r²SCAN+rVV10. A film is a bulk cell, strained from its own composition's stress-free polar phase. The nearest checks against measurements follow, for r²SCAN+rVV10. The polarisation by the tetragonal route, against spontaneous ones inferred from Y-doped HfO2 films: 12% off on 3 values (mark 20%). This met our marks. That polarisation, against √3 times the remanent one of (111) HfO2 films with Ce, Y or Zr: 2.1 times as large on 5 values (mark 20%); the changes are 46% off; 2 of 2 go the right way. This missed our marks. A remanent value counts only the part of a film that is polar and switches."], "agreement": {"margin": 0.3, "all methods": {"on_each_pair's_order": {"agree": 1, "disagree": 0}}, "r²SCAN against r²SCAN+rVV10": {"on_each_pair's_order": {"agree": 1, "disagree": 0}, "mean_difference": -1.8, "mean_absolute_difference_as_percent_of_the_mean_size": 3.5}, "PBEsol against r²SCAN+rVV10": {"on_each_pair's_order": {"agree": 1, "disagree": 0}, "mean_difference": 0.6, "mean_absolute_difference_as_percent_of_the_mean_size": 1.2}, "LDA against r²SCAN+rVV10": {"on_each_pair's_order": {"agree": 1, "disagree": 0}, "mean_difference": 2.55, "mean_absolute_difference_as_percent_of_the_mean_size": 5.0}}}, {"quantity": "the polarisation that reverses across the cation planes, in μC/cm²", "methods_and_checks": ["DFT, from structures that the learned potential PET-MAD proposed. Each semilocal functional has its own relaxations, and any other method is a single point on those of r²SCAN+rVV10. A film is a bulk cell, strained from its own composition's stress-free polar phase. The nearest checks against measurements follow, for r²SCAN+rVV10. The polarisation by the tetragonal route, against spontaneous ones inferred from Y-doped HfO2 films: 12% off on 3 values (mark 20%). This met our marks. That polarisation, against √3 times the remanent one of (111) HfO2 films with Ce, Y or Zr: 2.1 times as large on 5 values (mark 20%); the changes are 46% off; 2 of 2 go the right way. This missed our marks. A remanent value counts only the part of a film that is polar and switches."], "agreement": {"margin": 0.3, "all methods": {"on_each_pair's_order": {"agree": 3, "disagree": 0}}, "r²SCAN against r²SCAN+rVV10": {"on_each_pair's_order": {"agree": 3, "disagree": 0}, "mean_difference": 1.0, "mean_absolute_difference_as_percent_of_the_mean_size": 1.5}, "PBEsol against r²SCAN+rVV10": {"on_each_pair's_order": {"agree": 3, "disagree": 0}, "mean_difference": -0.0667, "mean_absolute_difference_as_percent_of_the_mean_size": 0.3}, "LDA against r²SCAN+rVV10": {"on_each_pair's_order": {"agree": 3, "disagree": 0}, "mean_difference": 0.4, "mean_absolute_difference_as_percent_of_the_mean_size": 1.1}}}]}